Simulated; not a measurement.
{"defect": "one of the stack's own C–C bonds", "passivant": "H", "place": "1.1 Å into the 4H-SiC from interface 1, the Si face, (0001), of 4H-SiC under SiO₂", "stack": "SiO₂ on the polar faces of 4H-SiC (model 4)", "series": ["the passivants of one bond (at C153–C169, one of the stack's own C–C bonds) in a stack of SiO₂ on the polar faces of 4H-SiC (model 4), by the passivant"], "model": "The clean cell has 280 atoms and is 11.1 × 11.1 Å in the plane. It repeats 15 Å of 4H-SiC and 11 Å of amorphous SiO₂, with no vacuum. In the plane the 4H-SiC has r²SCAN's lattice constant (a = 3.078 Å). The film is one small, fully bonded network of about 2.3 g/cm³, which stands in for the glass. Interface 1 has 11 Si–O bonds to the film, with one C adatom on a hollow between three Si (the H3 site) and one C atom on a Si site of the top plane. Interface 2 has six C–Si and three C–O bonds to the film. The cell is one of 48 networks that were annealed by switching bonds under a model of springs, with eight H atoms on chosen sorts of site. The learned potential PET-MAD relaxed the lowest, and r²SCAN chose among eight for a low energy, a clean gap, a small field in the channel and a usual density. The cell was aged until 47 anneals and pushes with PET-MAD proposed nothing that r²SCAN put 0.01 eV lower. r²SCAN then relaxed its atoms and its period. A real interface has many local structures, and this is only one.", "method": "Plane-wave PAW DFT in our DFT code, with waves that fade out about a cutoff of 510 eV and end at 561, the one k-point (¼, ¼, ¼) and 0.01 eV of Gaussian smearing. The meta-GGA r²SCAN and the screened hybrid HSE06 each relaxed all the atoms, at a fixed lattice. The learned potential PET-MAD, which knows no charge, relaxed 44 starts of the bare defect and 48 with the passivant, and proposed their forms. Rough neutral single points, and then the relaxed states' orbitals, suggested which charges could be stable with the Fermi level between about -1.6 and 4.7 eV on HSE06's scale below. No charge past ±4 was tried, nor past ±2 in a cell that differs from the clean one only by an O atom or an added H. r²SCAN relaxed the likeliest forms, and any that were built by rule, with the charge +2, +1, 0, −1 or −2 when bare and +1, 0, −1 or −2 with the passivant. In each charge that the bare defect or the passivated one held, it also relaxed any new form among the lowest two that another learned potential found from those forms and 32 or more distortions. For the bare and the passivated defect that search had two rounds, whose starts and forms are counted together, repeats included. The second had more and other distortions, and handed up to twice as many forms to r²SCAN. HSE06 relaxed the lowest of them, and further starts. Each charge's lowest state was then solved again with a free spin and a search for lower electronic states. A charge counts only if it stays at the defect, and its periodic images are removed by this study's own solution of Komsa and Pasquarello's model for layered dielectrics. The single points are only of the charges that HSE06 holds. So small a cell can't show a shallow level. A layer's band edges are calculated apart, in the same functional on a k-mesh, and lined up by the potential at its inner atoms. They are the bulk material's, and lack a thin layer's confinement, though a monolayer's are those of the lone sheet. A crystal's have r²SCAN's shift from spin–orbit coupling, which nothing else has, and a glass's lie in the tails of its bands. No energy has vibrations or temperature.", "known_errors": "Against 10 measured activation energies of H₂'s reaction with dangling bonds and of the H's loss, with zero-point terms, HSE06 was 0.35 eV off on average (16% of their size). That missed our marks, but beat predicting no change between like cases. The others' mean misses were: HISS 0.36 eV (17%), r²SCAN 0.39 eV (18%). At the Si and Ge of a channel, its barriers counted from H₂ in the gas were on average 0.33 eV too low (21%), and its energies to free an H atom 0.48 eV too high (18%). Some of the measured barriers count from H₂ dissolved in the oxide, which could move that first error by 0.1 eV (6%) either way. Those are all in Si, SiGe, SiC or SiO₂, and no other material's, passivant's or step's energy was checked. r²SCAN's anharmonic X–H stretches were on average 2.6% from 12 measured ones, some of them on free surfaces. That failed our check, as it did no better between like cases than predicting no change. Against 10 measured levels of dangling bonds at Si and SiC under SiO₂, HSE06 was 0.58 eV off on average (28% of the gap). That failed our check, as it did no better between like cases than predicting no change. On Si its +1/0 levels were on average 0.31 eV too low (28%), and its 0/−1 levels 0.13 eV too high (12%). On SiC those of a C adatom over a second-layer C, which may not be the measured centre, were 2.01 eV too high (62%). On the hollow site, which was tried afterwards, its +1/0 level was 0.43 eV too low (13%), and its 0/−1 level 0.92 eV too high (28%). Against 46 measured levels of main-group defects in bulk crystals, placed in the middle of such stacks' channels, HSE06 gave a value for 43, and was 0.13 eV off on average (7% of the gap). That missed our marks, but beat predicting no change between like cases. Against 24 measured levels of transition metals placed likewise, HSE06 was 0.18 eV off on average (13% of the gap). That passed our check. Against 9 measured levels in insulators, which are less surely assigned, HSE06 gave a value for 7, and was 0.54 eV off on average (8% of the insulator's calculated gap), mostly too low. That missed our marks, but beat predicting no change between like cases. Against 36 measured valence offsets at insulators, HSE06 was 0.73 eV off on average (36% of their size), mostly too low. That missed our marks, but beat predicting no change between like cases. HSE06's isotropic hyperfine couplings were a median of 22% from 9 measured ones. That missed our marks, but beat predicting no change between like cases. This stack's HSE06 barrier for holes from 4H-SiC into amorphous SiO₂, at its (0001) face, is 0.30 eV (11%) under the median of 4 laboratories' measurements, which span 1.1 eV. This stack's HSE06 barrier for electrons from the valence edge of 4H-SiC into amorphous SiO₂, at its (0001) face, is 1.05 eV (18%) under one laboratory's measurement. A 4×4 k-mesh moved r²SCAN's formation energies of seven defects by up to 0.03 eV (about 1%) in a stack on Si that is 12 Å wide, and a Si vacancy's by 0.18 eV (about 5%) in one of 11 Å. The search for forms had one round unless the method says two, and it can miss a lower one, above all in a glass. After one round, a harder search put some charge over 0.1 eV lower in r²SCAN in 18 of 70 random defects, by 0.55 eV on average (19% of those formation energies) and up to 1.3. After two, a third round did so in 8 of 50 others, by 0.47 eV on average (23% of those formation energies) and up to 1.0. A state with fewer than two unpaired electrons had our DFT code's light search for lower electronic states, and its standard one lowered none of 180 such states. In 139 defects, VASP's r²SCAN levels on the same structures differed by 0.02 eV on average (0.8% of the first layer's HSE06 gap). In 73 cases drawn at random, a wider search from another seed found a passivated form over 0.1 eV lower in r²SCAN for 21, by up to 3.44 eV (74% of its binding energy). In 69 cases, VASP's r²SCAN binding energy on the same structures differed by 0.03 eV on average (0.5%).", "notes": ["In HSE06's charge +1 the passivant has left the defect's own atoms, and bonds to O233.", "The lone interstitial: In HSE06's charge +1 it brings the new bonds C103–H281 and Si115–H281. In HSE06's charge −1 it brings the new bonds Si112–H281, Si114–H281, Si115–H281 and Si145–H281.", "Bare: At a level outside the gap of 4H-SiC, one of the two charges would in time give its carrier to those bands. It stays at the defect here, since this thin cell's gap is wider or its own atoms hold it.", "The interstitial H that some binding energies count from isn't at the named place in every charge. In HSE06 its charge −1 lies 5.1 Å into the 4H-SiC."], "conventions": "Edges, levels and orbitals count from each functional's own valence edge of 4H-SiC, where that layer comes nearest to the bare defect, though a lone interstitial inside that layer counts from the edge at its own place. A built-in field makes that edge vary with depth, which moves any energy that changes the charge. A binding energy is what it takes to remove the passivant, and a reaction energy is negative where passivation gives energy off. An energy at an edge or at mid-gap has the Fermi level there in 4H-SiC, and each defect in its lowest held charge. Atoms keep their numbers in the clean stack, added ones follow those, and z runs across the layers. Each near atom is at its periodic image nearest the defect, so a bond may cross the cell's edge. An IAO charge is an atom's charge in our DFT code's intrinsic atomic orbitals.", "band_edges_eV": {"HSE06": {"4H-SiC": {"valence": 0.0, "conduction": 3.13}, "amorphous SiO₂": {"valence": -2.52, "conduction": 4.95}}, "HISS": {"4H-SiC": {"valence": 0.0, "conduction": 3.67}, "amorphous SiO₂": {"valence": -2.87, "conduction": 5.67}}, "TASK": {"4H-SiC": {"valence": 0.0, "conduction": 2.96}, "amorphous SiO₂": {"valence": -2.3, "conduction": 6.19}}, "r²SCAN": {"4H-SiC": {"valence": 0.0, "conduction": 2.6}, "amorphous SiO₂": {"valence": -2.1, "conduction": 4.26}}, "G₀W₀ from HSE06, in the bulk crystal, on HSE06's scale, with no like correction to the defect's levels": {"known_error": "G₀W₀'s edges aren't shown to be better than the hybrids'. It has no vertex terms or vibrations, its gap of Si is 1.41 eV, or 26% over the 1.12 measured at room temperature, and a start from r²SCAN made seven crystals' gaps 6 to 15% narrower.", "4H-SiC": {"valence": -0.68, "conduction": 3.01}}}, "binding_energy_eV": {"against a free H atom": {"with both in charge 0": {"HSE06": 1.43, "HISS": 1.58, "r²SCAN": 1.61}, "with both in charge −1": {"HSE06": 3.51, "HISS": 3.58, "r²SCAN": 3.45}, "at the valence edge": {"HSE06": 3.12, "HISS": 3.42, "r²SCAN": 2.69}, "at mid-gap": {"HSE06": 1.55, "HISS": 1.58, "r²SCAN": 1.61}, "at the conduction edge": {"HSE06": 2.29, "HISS": 2.58, "r²SCAN": 2.31}}, "against interstitial H, as found at one place 7.2 Å into the 4H-SiC": {"at the valence edge, where HSE06 gives that the charge +1": {"HSE06": 1.5, "r²SCAN": 1.43}, "at mid-gap, where HSE06 gives that the charge +1": {"HSE06": 1.5, "r²SCAN": 1.65}, "at the conduction edge, where HSE06 gives that the charge −1": {"HSE06": 1.09, "r²SCAN": 1.16}}}, "reaction_energy_at_mid-gap_eV": {"exchanging atoms with H₂ molecules": {"HSE06": 0.72, "HISS": 0.68, "r²SCAN": 0.72}}, "effect on the gap of 4H-SiC": {"bare, it is neutral across the gap; with the passivant, it has a deep level in the gap": ["HSE06", "HISS", "TASK", "r²SCAN"]}, "lowest_held_charges_as_the_Fermi_level_rises_through_that_gap": {"bare": {"HSE06": ["0"], "HISS": ["0"], "TASK": ["0"], "r²SCAN": ["0"]}, "passivated": {"HSE06": ["+1", "0", "−1"], "HISS": ["+1", "0", "−1"], "TASK": ["+1", "0", "−1"], "r²SCAN": ["+1", "0", "−1"]}}, "charge_transition_levels_eV": {"bare": {"0/−1, which are never the lowest together in HSE06": {"HSE06": 4.35, "HISS": 4.67, "TASK": 3.89, "r²SCAN": 3.75}, "0/−2": {"HSE06": 4.03, "HISS": 4.44, "TASK": 3.61}, "−1/−2, which are never the lowest together in HSE06": {"HSE06": 3.71, "HISS": 4.2, "TASK": 3.32}}, "passivated": {"+1/0": {"HSE06": 1.69, "HISS": 1.83, "TASK": 0.96, "r²SCAN": 1.08}, "0/−1": {"HSE06": 2.27, "HISS": 2.67, "TASK": 1.98, "r²SCAN": 1.91}}}, "agreement_of_the_functionals": {"spread_of_the_binding_energy_at_mid-gap": "0.06 eV, or 4% of HSE06's binding energy", "all_give_the_reaction_with_the_elements_one_sign": true}, "bare_at_mid-gap_in_HSE06": [{"charge": "0", "net_spin_moment_mu_B": 0, "atoms": [{"atom": "C153", "bonds_angstrom": {"C169": 1.638, "Si170": 1.903, "Si138": 1.908, "Si167": 1.927}, "bond_angles_degrees": [103.3, 103.8, 106.8, 111.5, 114.6, 115.9], "iao_charge": -0.8, "iao_charge_in_the_clean_stack": -0.8}, {"atom": "C169", "bonds_angstrom": {"H183": 1.092, "C152": 1.638, "C153": 1.638, "C155": 1.641}, "bond_angles_degrees": [105.1, 105.3, 105.5, 113.0, 113.3, 113.6], "iao_charge": -0.1, "iao_charge_in_the_clean_stack": -0.1}], "distances_across_the_defect_angstrom": {"C153–C169": 1.64}, "largest_move_of_a_host_atom_angstrom": {"within 5 Å": 0.0, "beyond": 0.01}, "included_correction_for_periodic_images_eV": 0.0}], "passivated_in_HSE06": [{"charge": "+1", "net_spin_moment_mu_B": 0, "atoms": [{"atom": "H281", "bonds_angstrom": {"O233": 1.002}, "iao_charge": 0.41}, {"atom": "C153", "bonds_angstrom": {"C169": 1.636, "Si170": 1.9, "Si138": 1.914, "Si167": 1.929}, "bond_angles_degrees": [103.2, 103.8, 106.6, 111.4, 114.4, 116.4], "iao_charge": -0.8, "iao_charge_in_the_clean_stack": -0.8}, {"atom": "C169", "bonds_angstrom": {"H183": 1.092, "C152": 1.634, "C153": 1.636, "C155": 1.646}, "bond_angles_degrees": [105.1, 105.2, 105.6, 113.0, 113.4, 113.5], "iao_charge": -0.09, "iao_charge_in_the_clean_stack": -0.1}], "distances_across_the_defect_angstrom": {"C153–C169": 1.64}, "new_bonds_angstrom": {"O233–H281": 1.0}, "largest_move_of_a_host_atom_angstrom": {"within 5 Å": 0.22, "beyond": 0.08}, "included_correction_for_periodic_images_eV": 0.13, "near_atoms_angstrom": {"C169": [0.54, -0.53, 0.13], "C153": [-0.59, 0.56, -0.33], "H183": [0.51, -0.53, 1.22], "C155": [2.07, -0.1, -0.28], "C152": [0.17, -2.06, -0.3], "Si170": [-0.31, 2.35, 0.23], "Si167": [-2.37, 0.18, 0.31], "Si138": [-0.71, 0.68, -2.23], "C124": [0.55, -0.53, -2.87], "O241": [-0.38, 2.33, 1.87], "O225": [-2.34, -0.08, 1.96], "Si137": [0.13, -2.22, -2.22], "Si140": [2.23, -0.05, -2.21], "C151": [-2.88, -1.49, -0.38], "O233": [2.37, 1.75, 1.93], "H281": [2.43, 0.92, 2.49], "Si177": [1.37, -3.43, 0.32], "Si172": [3.51, -1.25, 0.34], "C122": [-2.44, 0.24, -2.82], "C156": [-1.53, 3.59, -0.45], "C163": [-3.68, 1.51, -0.14], "C154": [3.11, -2.98, -0.26]}}, {"charge": "0", "net_spin_moment_mu_B": 1, "atoms": [{"atom": "H281", "bonds_angstrom": {"C153": 1.106}, "iao_charge": 0.2}, {"atom": "C153", "bonds_angstrom": {"H281": 1.106, "Si170": 1.823, "Si167": 1.839, "Si138": 1.862}, "bond_angles_degrees": [104.1, 104.3, 107.4, 111.1, 113.9, 114.9], "iao_charge": -1.05, "iao_charge_in_the_clean_stack": -0.8}, {"atom": "C169", "bonds_angstrom": {"H183": 1.087, "C152": 1.531, "C155": 1.531}, "bond_angles_degrees": [114.9, 114.9, 128.6], "iao_charge": -0.22, "iao_charge_in_the_clean_stack": -0.1}], "distances_across_the_defect_angstrom": {"C153–C169": 2.77}, "new_bonds_angstrom": {"C153–H281": 1.11}, "broken_bonds_angstrom": {"C153–C169": 2.77}, "largest_move_of_a_host_atom_angstrom": {"within 5 Å": 0.72, "beyond": 0.08}, "hirshfeld_spins": {"C169": 0.48}, "hyperfine_couplings_MHz": [{"atom": "C169", "isotope": "C-13", "isotropic": 97.9, "principal_values": [30.9, 31.8, 231.2]}, {"atom": "Si177", "isotope": "Si-29", "isotropic": -65.2, "principal_values": [-74.2, -61.5, -60.0]}, {"atom": "Si172", "isotope": "Si-29", "isotropic": -62.3, "principal_values": [-71.2, -58.6, -57.0]}, {"atom": "H281", "isotope": "H-1", "isotropic": -39.7, "principal_values": [-66.5, -65.9, 13.3]}], "localised_orbitals": [{"eV": 1.09, "spin": "up", "filling": 1.0, "share_on_the_near_atoms": 0.81, "largest_shares": {"C169": 0.33, "C155": 0.08, "C152": 0.08, "H281": 0.06}}, {"eV": 3.34, "spin": "down", "filling": 0.0, "share_on_the_near_atoms": 0.72, "largest_shares": {"C169": 0.29, "H281": 0.06, "H183": 0.06, "C153": 0.05}}], "included_correction_for_periodic_images_eV": 0.0}, {"charge": "−1", "net_spin_moment_mu_B": 0, "atoms": [{"atom": "H281", "bonds_angstrom": {"C169": 1.095}, "iao_charge": 0.16}, {"atom": "C153", "bonds_angstrom": {"Si170": 1.76, "Si138": 1.77, "Si167": 1.772}, "bond_angles_degrees": [113.4, 115.2, 117.7], "iao_charge": -1.26, "iao_charge_in_the_clean_stack": -0.8}, {"atom": "C169", "bonds_angstrom": {"H183": 1.084, "H281": 1.095, "C152": 1.596, "C155": 1.599}, "bond_angles_degrees": [105.8, 106.8, 106.9, 107.0, 107.4, 121.8], "iao_charge": -0.3, "iao_charge_in_the_clean_stack": -0.1}], "distances_across_the_defect_angstrom": {"C153–C169": 2.82}, "new_bonds_angstrom": {"C169–H281": 1.09}, "broken_bonds_angstrom": {"C153–C169": 2.82}, "largest_move_of_a_host_atom_angstrom": {"within 5 Å": 0.75, "beyond": 0.07}, "localised_orbitals": [{"eV": 1.63, "spin": "both", "filling": 1.0, "share_on_the_near_atoms": 0.83, "largest_shares": {"C153": 0.46, "H183": 0.07}}], "included_correction_for_periodic_images_eV": 0.11}], "hydrogen's_vibrations_in_r²SCAN": {"charge": "+1", "stretches_with_only_that_bond's_atoms_moving_per_cm": [{"bond": "O233–H281", "length_angstrom": 1.009, "with_H": {"harmonic": 2911, "anharmonic_fundamental": 2489}, "with_D": {"harmonic": 2119, "anharmonic_fundamental": 1902}}], "harmonic_modes_of_its_H_with_all_other_atoms_held_per_cm": [806, 1230, 2831], "their_zero_point_energy_eV": {"H": 0.302, "D": 0.213}}, "higher_forms_with_the_passivant": {"charge +1": {"HSE06": [{"eV_higher": 0.39, "net_spin_moment_mu_B": 0, "new_bonds_angstrom": {"C153–H183": 1.09, "C169–H281": 1.1}, "broken_bonds_angstrom": {"C153–C169": 2.74, "C169–H183": 1.7}}], "r²SCAN": [{"eV_higher": 0.14, "net_spin_moment_mu_B": 0, "new_bonds_angstrom": {"O280–H281": 1.06}}, {"eV_higher": 0.18, "net_spin_moment_mu_B": 0, "new_bonds_angstrom": {"C153–H183": 1.1, "C169–H281": 1.1}, "broken_bonds_angstrom": {"C153–C169": 2.73, "C169–H183": 1.67}}, {"eV_higher": 0.22, "net_spin_moment_mu_B": 0, "new_bonds_angstrom": {"Si140–C169": 1.95, "C152–H183": 1.1, "C153–C155": 1.48, "C155–H281": 1.1, "C169–Si172": 2.01, "C169–Si173": 1.93}, "broken_bonds_angstrom": {"Si140–C155": 2.91, "C152–C169": 3.19, "C153–C169": 2.69, "C155–Si172": 3.09, "C155–Si173": 2.59, "C169–H183": 2.38}}, {"eV_higher": 0.26, "net_spin_moment_mu_B": 0, "new_bonds_angstrom": {"O225–H281": 0.97}}, {"eV_higher": 0.53, "net_spin_moment_mu_B": 0, "new_bonds_angstrom": {"O241–H281": 1.01}}, {"eV_higher": 1.04, "net_spin_moment_mu_B": 0, "new_bonds_angstrom": {"C153–H183": 1.11, "Si167–H183": 1.69, "C169–H281": 1.09}, "broken_bonds_angstrom": {"C153–Si167": 2.63, "C169–H183": 2.06}}]}, "charge 0": {"r²SCAN": [{"eV_higher": 0.17, "net_spin_moment_mu_B": 1, "new_bonds_angstrom": {"C155–H281": 1.12}, "broken_bonds_angstrom": {"C155–C169": 2.71}}, {"eV_higher": 2.29, "net_spin_moment_mu_B": 1, "new_bonds_angstrom": {"O225–H281": 0.97}, "broken_bonds_angstrom": {"C153–C169": 2.6}}, {"eV_higher": 2.51, "net_spin_moment_mu_B": 1, "new_bonds_angstrom": {"O234–H281": 1.04}, "broken_bonds_angstrom": {"C153–C169": 2.58}}, {"eV_higher": 2.78, "net_spin_moment_mu_B": 1, "new_bonds_angstrom": {"O241–H281": 0.99}, "broken_bonds_angstrom": {"C153–C169": 2.61}}]}, "charge −1": {"r²SCAN": [{"eV_higher": 0.25, "net_spin_moment_mu_B": 0, "new_bonds_angstrom": {"C169–H281": 1.08}, "broken_bonds_angstrom": {"C155–C169": 2.78}}, {"eV_higher": 0.63, "net_spin_moment_mu_B": 0, "new_bonds_angstrom": {"C153–H183": 1.09, "C169–Si172": 2.16, "C169–H281": 1.09}, "broken_bonds_angstrom": {"C153–C169": 3.04, "C169–H183": 1.95}}]}}, "charges_tried_and_not_held_with_the_passivant": {"r²SCAN": {"−2": "an electron lay in the stack's own empty states, wholly or in part"}}, "run_times": ["r²SCAN relaxation in our DFT code, 33 runs (280 to 281 atoms): 35 to 601 s each on 16 vCPUs (AMD EPYC, AMD EPYC 9755, Intel Xeon, Intel Xeon 6975P-C).", "search of the defect's forms with the learned potential PET-MAD, 6 runs (280 to 281 atoms): 320 to 665 s each on 16 vCPUs (AMD EPYC).", "r²SCAN single point with a search for lower states in our DFT code, 6 runs (280 to 281 atoms): 85 to 323 s each on 16 vCPUs (AMD EPYC, Intel Xeon).", "r²SCAN rough single points on the proposed forms in our DFT code, 15 runs (280 to 281 atoms): 26 to 154 s each on 16 vCPUs (AMD EPYC, Intel Xeon, Intel Xeon Platinum 8124M, Intel Xeon Platinum 8488C).", "relaxations with a learned potential, and not DFT, 17 runs (280 to 281 atoms): 6 to 16 s each on one shared H100.", "HSE06 relaxation in our DFT code, 10 runs (280 to 281 atoms): 176 to 952 s each on 16 vCPUs (AMD EPYC, Intel Xeon).", "HSE06 single point with a search for lower states in our DFT code, 4 runs (280 to 281 atoms): 32 to 41 s each on one H200.", "HSE06 single point with a search for lower states in our DFT code, 3 runs (280 atoms): 694 to 1,662 s each on 32 vCPUs (AMD EPYC 9755, Intel Xeon).", "HISS single point with a search for lower states in our DFT code, 3 runs (280 atoms): 559 to 1,120 s each on 32 vCPUs (AMD EPYC, AMD EPYC 9755, Intel Xeon).", "HISS single point with a search for lower states in our DFT code (280 atoms): 51 s on one H200.", "TASK single point with a search for lower states in our DFT code, 6 runs (280 to 281 atoms): 11 to 19 s each on one H100.", "TASK single point with a search for lower states in our DFT code (280 atoms): 117 s on 16 vCPUs (AMD EPYC).", "r²SCAN relaxation in our DFT code, 33 runs (281 atoms): 10 to 34 s each on one H100.", "r²SCAN single point with a search for lower states in our DFT code, 4 runs (281 atoms): 11 to 22 s each on one H100.", "HSE06 relaxation in our DFT code, 6 runs (281 atoms): 13 to 29 s each on one H100.", "HSE06 single point with a search for lower states in our DFT code, 3 runs (281 atoms): 33 to 37 s each on one H100.", "HISS single point with a search for lower states in our DFT code, 3 runs (281 atoms): 45 to 61 s each on one H100.", "r²SCAN displacements of hydrogen in our DFT code (281 atoms): 553 s on 16 vCPUs (Intel Xeon 6975P-C)."]}